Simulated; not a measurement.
{"property": "binding energies and charge levels of a defect pair", "host": "zinc-blende GaAs", "formula": "GaAs", "space_group": "F-43m", "defect": "C on a site of As next to an interstitial Li", "symbol": "C_As–Li_i", "method": "The defects' values and the gaps are calculated by DFT, and not measured. The main ones are the hybrid HSE06's, with r²SCAN's beside them where those were obtained. The program is the DFT code, a plane-wave PAW code, at 420 eV, with one mean-value k-point in each supercell. In every functional the cell is held at r²SCAN's lattice, and the host's sites and the distances between them are r²SCAN's. At each charge r²SCAN relaxed many starts in the small cell (sites, bonds made or broken, spins and random moves), and the best of those in the main cell. HSE06 then relaxed the best few at the charges that might be stable, with further starts where a carrier might settle on one atom. In the main cell the lowest states' energies add r²SCAN's change from that k-point to a 2×2×2 mesh. Charged cells have Kumagai and Oba's correction (Phys. Rev. B 89, 195205), by our own code, with the static permittivity. Band edges are the perfect crystal's in the same functional, a hybrid's from a coarse mesh plus r²SCAN's change to a fine one, and they aren't shifted to the measured gap. As a check of the size, r²SCAN's lowest structures were relaxed again in the large cell. There is no spin–orbit coupling, dispersion term or vibrational energy. Each run's spin is collinear and fixed. Open shells with no net spin were tried only on dangling bonds in a covalent crystal, or where some moments had turned over by themselves. Holes on separate anions were mostly tried only with parallel spins, so their net spin is undecided.", "known_error": "Against 60 measured levels of pairs, most of them in Si and none a deep one in an oxide, this method's HSE06 missed by 0.09 eV on average and by at most 0.42, so close levels or spins may be in the wrong order, and 14 of the 60 came out metastable or at or beyond a band's edge. Against 18 measured binding energies HSE06 missed by 0.21 eV on average and by at most 0.74, nearly always binding too strongly. Other functionals' values weren't checked against measurements. Levels in wide-gap oxides and nitrides are probably less sure, since they move with the share of exact exchange. The large cell moved about 95% of r²SCAN's levels and bindings by 0.09 eV or less, though it tends to move a layered host's further. Searching 61 defects again, with three times the random moves, found a lower state in HSE06 for 5 of them, by 0.2 to 0.5 eV, and at 7 of 183 stable charges.", "definitions": "The two parts are nearest neighbours of their kinds of site, and an interstitial lies beside its partner or on an atom beside it. A binding energy is the separate parts' energy less the pair's, so it's positive where they attract. At a fixed charge the parts share it in the cheapest way that their counted states allow, which may leave a hole (h⁺) or an electron (e⁻) to the crystal. At a given Fermi level each has its own stable charge, and electrons come and go at that level. A neutral defect is the lowest of its neutral state and its charged ones with their carriers given to the crystal, at the band's edge or self-trapped. Each charge has the lowest sites, shape and spin that were found for it, so a level may join states on unlike sites. Levels are thermodynamic. Stable charges, structures and unlabelled values are HSE06's. A level at or just beyond an edge is of a localised state, and may lie inside the real gap, above all where HSE06's is too narrow. Another functional's values are for the same charges, from its own valence band, and may lie outside its own gap. They're left out where no such state was obtained in it, or its lowest isn't counted. A state isn't counted if a carrier has over 30% of its weight spread on the far half of the atoms, so shallow, hydrogen-like levels are missing, and such a donor or acceptor shows as charged across the gap. Nor is one in which the host breaks down at an extreme charge, by joining its anions with more holes than the parts bring or by further atoms leaving their sites, though most that have a milder charge's shape do count, as do most pairs with v_O at +2. Such states weren't searched in full. A state's energy is its cell's less the perfect cell's, with its electrons exchanged at the valence band's top and no reservoir for its atoms. Its nearest atoms are in Å from its middle. An atom's moment is the spin in its share of the cell, which can be a neighbour's dangling bond's. A small v is a vacancy.", "notes_with_values_in_HSE06_unless_they_name_another_method": [], "band_gap_eV": {"HSE06": 1.35, "r2SCAN": 0.96}, "binding_energies": {"at_fixed_charge": [{"reaction": "C_As(-1) + Li_i(+1) → C_As–Li_i(0)", "binding_eV": {"HSE06": 0.25, "r2SCAN": 0.24, "r2SCAN_in_the_large_cell": 0.23}}], "by_fermi_level_in_HSE06": [{"fermi_level": "the valence band's top", "reaction": "C_As(-1) + Li_i(+1) → C_As–Li_i(0)", "binding_eV": {"HSE06": 0.25}}, {"fermi_level": "mid-gap", "reaction": "C_As(-1) + Li_i(+1) → C_As–Li_i(0)", "binding_eV": {"HSE06": 0.25}}, {"fermi_level": "the conduction band's bottom", "reaction": "C_As(-1) + Li_i(+1) → C_As–Li_i(0)", "binding_eV": {"HSE06": 0.25}}], "between_neutral_defects_in_HSE06": {"binding_eV": {"HSE06": 1.6}, "with_their_carriers_in_the_crystal": ["C_As(-1)", "Li_i(+1)"]}}, "stable_charges_in_HSE06": [0], "charge_transition_levels": [], "parts_alone": {"C_As": {"stable_charges_in_HSE06": [-1], "charge_transition_levels": []}, "Li_i": {"stable_charges_in_HSE06": [1], "charge_transition_levels": []}}, "states": [{"method": "HSE06, with r²SCAN's change to the finer mesh in its energy", "charge": 0, "stable_for_fermi_levels_eV": [0.0, 1.35], "net_spin_μB": 0, "structure": "One C lies on a 4-fold site of As, with 4 Ga at 2.08 to 2.09 Å and 1 Li at 2.20 Å. One Li lies between the sites, with 1 C at 2.20 Å, 3 As at 2.49 Å and 6 Ga at 2.61 to 2.95 Å. Those two atoms are 2.20 Å apart.", "energy_eV": {"HSE06": 4403.45}, "of_which_Kumagai_Oba_correction_eV": 0, "nearest_atoms": ["C 0.64 -0.64 0.64", "Li -0.64 0.64 -0.64", "Ga 1.84 -1.84 1.84", "Ga -0.50 0.50 1.97", "Ga 1.97 0.50 -0.50", "Ga -0.50 -1.97 -0.50", "As -2.11 -0.73 -2.11", "As 0.73 2.11 -2.11", "As -2.11 2.11 0.73", "Ga -3.58 0.74 -0.74", "Ga -0.74 0.74 -3.58", "Ga -0.74 3.58 -0.74"], "next_state_found": {"method": "HSE06, with r²SCAN's change to the finer mesh in its energy", "higher_by_eV": {"HSE06": 0.25}, "net_spin_μB": 0, "structure": "One C lies on a 4-fold site of As, with 4 Ga at 2.05 to 2.06 Å. One Li lies between the sites, with 4 Ga at 2.53 to 2.58 Å, 5 As at 2.69 to 2.76 Å and 1 C at 2.96 Å. Those two atoms are 2.96 Å apart."}}], "search": {"charges_tried": [-2, -1, 0, 1, 2], "r2SCAN_relaxations_in_the_small_cell": 304, "r2SCAN_relaxations_in_the_main_cell": 14, "HSE06_relaxations": 2}, "host_crystal": {"lattice": "relaxed in r²SCAN", "primitive_cell_Å": ["2.8335 -2.8335 0.0000", "-2.8335 0.0000 -2.8333", "2.8335 2.8335 0.0000"], "atoms_Å": ["Ga 0.0000 0.0000 0.0000", "As 1.4167 -1.4167 -1.4167"], "static_permittivity_in_r2SCAN_xx_yy_zz": [13.6, 13.6, 13.6], "supercells": {"small": {"atoms": 64, "nearest_image_Å": 11.3}, "main": {"atoms": 216, "nearest_image_Å": 17.0, "matrix": [[3, 6, 3], [3, 0, 3], [3, 0, -3]], "k_point": [0.23, -0.23, -0.25]}, "large": {"atoms": 440, "nearest_image_Å": 23.7}}}, "run_times": ["search of many r²SCAN relaxations, four at a time, in the small cell, 9 runs (64 to 65 atoms): 1,407 to 2,745 s each on 16 vCPUs (AMD EPYC, Intel Xeon).", "r²SCAN relaxation, in the main cell: 72 s on 32 vCPUs (AMD EPYC).", "r²SCAN relaxation, in the main cell, 14 runs: 6 to 15 s each on one H100.", "HSE06 band edges, in the primitive cell (2 atoms): 15 s on 32 vCPUs (AMD EPYC).", "r²SCAN band edges, in the primitive cell, 2 runs (2 atoms): 6 to 25 s each on 32 vCPUs (AMD EPYC).", "HSE06 relaxation, in the main cell, 3 runs: 16 to 19 s each on one H100.", "r²SCAN single point, in the main cell on 2×2×2 k-points: 273 s on 32 vCPUs (AMD EPYC).", "r²SCAN single point, in the main cell on 2×2×2 k-points, 7 runs: 10 to 19 s each on one H100.", "r²SCAN single point, in the main cell, 2 runs: 5 to 6 s each on one H100.", "r²SCAN relaxation, in the large cell, 2 runs: 14 to 16 s each on one H100."]}